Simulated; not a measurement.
{"formula": "Ni2Si", "space_group": "P6_3/mmc", "property": "electron–phonon coupling and superconductivity", "method": {"name": "An attempt at harmonic phonons and their coupling to the electrons by linear response in r²SCAN, without spin–orbit coupling", "program": "dft", "known_error": "In our tests, several metals that have been made had an imaginary phonon in PBEsol, and of the 48 that didn't, three had one in r²SCAN."}, "notes": ["The remaining notes are on the crystal's structure and ground state.", "A real form can lie above another if it is made at high pressure or temperature. DFT can also misrank two forms, as r²SCAN puts rutile above anatase, and hcp Co above bcc."], "structure": {"cell": {"a": 3.87, "c": 4.926}, "sites": [["Ni", "2a", 0, 0, 0], ["Ni", "2c", "1/3", "2/3", 0.25], ["Si", "2d", "1/3", "2/3", 0.75]], "relaxed_in": "r²SCAN", "starting_structure": "a calculated one from the Materials Project"}, "values": {"electron_phonon_coupling_lambda": null, "superconducting_temperature_K": null}, "ground_state": {"method": "r²SCAN", "program": "dft", "energy_above_hull_meV_per_atom": 50, "magnetic_order": "none"}, "notes_on_the_results": {"notes": ["No value is given. In r²SCAN it has an imaginary harmonic phonon, of 4.2i meV at q = (0.33, 0, 0) in the reciprocal axes of the cell that is given. The crystal may distort, or be held by its atoms' own motion, or the functional may be wrong. A mode this small can also come from too few k-points. In that phonon, Ni has 74% of the atoms' mean square displacement and Si 26%. That displacement is 79% along c and 21% in the plane of a and b. Of the mean square motion between Ni and its nearest neighbours (Ni and Si), 15% is along the bonds and the rest across them. The run stops at the first phonon past about 2.5i meV, so any that it hadn't reached may be more strongly imaginary.", "The remaining notes are on the crystal's structure and ground state.", "The crystal lies 50 meV per atom above another structure of this formula, a measured one (COD 2310985) in space group Pnma."]}, "run_times": {"this_property": ["r²SCAN single point, 2 runs (6 atoms): 3 s (180 k-points) and 5 s (1,690 k-points) on 4 vCPUs (AMD EPYC).", "r²SCAN relaxation (6 atoms, 800 k-points, 3 steps): 8 s on 4 vCPUs (Intel Xeon 6975P-C).", "r²SCAN DFPT electron–phonon coupling with its ground state, Boltzmann resistivity and Eliashberg equations, stopped early after an imaginary phonon (6 atoms, 9×9×9 k-mesh, 3×3×3 q-mesh): 8.8 min on 60 vCPUs (Intel Xeon).", "Together these used 8.8 vCPU-hours."]}}